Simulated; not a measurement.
{"formula": "Zr2AgGa2", "space_group": "P4/mbm", "property": "plasma frequency and Fermi velocity", "method": {"name": "r²SCAN", "program": "The DFT code and BoltzTraP2 26.3.1", "known_error": "In our tests on 28 metals, its plasma frequencies missed the measured ones by 13% in the median and were mostly too high, most of all in the magnets Fe and FeSn, at 1.7 and 2.6 times the measured."}, "notes": ["BoltzTraP2 interpolated the bands from 120 irreducible k-points. The sums over the Fermi surface are at 300 K, without spin–orbit coupling. The plasma frequency is Drude's, unscreened. All electrons are taken to have one mean free path λ, which isn't calculated. Correlations that make electrons heavier are left out."], "values": {"plasma_frequency_eV": 2.71, "rms_fermi_velocity_1e5_m_per_s": 3.15, "resistivity_times_mean_free_path_1e-16_ohm_m2": 22.4, "lowest_plasma_frequency_eV": 2.39, "highest_plasma_frequency_eV": 3.25, "resistivity_times_mean_free_path_along_best_axis_1e-16_ohm_m2": 15.3, "resistivity_times_mean_free_path_along_worst_axis_1e-16_ohm_m2": 29.1}, "structure": {"cell": {"a": 6.697, "c": 4.15}, "sites": [["Zr", "4g", 0.1678, 0.6678, 0], ["Ag", "2b", 0, 0, 0.5], ["Ga", "4h", 0.3667, 0.8667, 0.5]], "relaxed_in": "r²SCAN", "starting_structure": "a calculated one from the Alexandria database"}, "ground_state": {"method": "r²SCAN", "program": "dft", "energy_above_hull_meV_per_atom": 69, "magnetic_order": "none"}, "notes_on_the_results": {"notes": ["The plasma frequency is 2.39 eV in the ab plane and 3.25 along c, with a root mean square of 2.71. On their own k-mesh, these sums have 0.53 states per eV and atom at the Fermi level.", "The resistivity times λ is 29.1 × 10⁻¹⁶ Ω m² in the ab plane and 15.3 along c, with a harmonic mean of 22.4."]}, "run_times": {"this_property": ["r²SCAN single point with band energies (10 atoms, 250 k-points, bands at 54 k-points): 16 s on 4 vCPUs (AMD EPYC).", "r²SCAN single point with band energies, 2 runs (10 atoms, 250 k-points): 7 s (bands at 120 k-points) and 17 s (bands at 320 k-points) on 16 vCPUs (AMD EPYC).", "BoltzTraP2, band interpolation and Boltzmann transport, 2 runs (10 atoms, 7 bands): 2 s (54 irreducible k-points) and 3 s (120 irreducible k-points) on 4 vCPUs (AMD EPYC).", "Together these used 7.8 vCPU-minutes."]}}